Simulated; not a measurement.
{"formula": "SrSn2Cl6·5H2O", "space_group": "C2/c", "property": "point defect", "of": {"defect": "O on Cl's site", "site": ["Cl", "8f", 0.1416, 0.1739, 0.9634]}, "method": {"name": "HSE06 supercell at one k-point, with the atoms held where r²SCAN+rVV10 left them after a search in PBEsol, and corrected for its size", "program": "VASP 6.6.1, with our DFT code for the band gap and the permittivities, and pydefect 0.10.1 for the correction"}, "notes": ["Only the nearest neighbours are listed, so longer bonds may be left out.", "The remaining notes are on the crystal's structure and ground state.", "The gap in r²SCAN+rVV10 is typically 20 to 30% too narrow, by our tests."], "caution": "Some of these results are doubtful; see the notes after them.", "values": {"host_band_gap_eV": 4.82, "stable_charges": [1, -1], "transition_levels": [{"charges": "+1/-1", "above_valence_band_eV": 1.56, "below_conduction_band_eV": 3.26}]}, "structure": {"cell": {"a": 14.737, "b": 11.898, "c": 8.95, "beta": 115.77}, "sites": [["Sr", "4e", 0, 0.0076, 0.25], ["Sn", "8f", 0.1331, 0.3954, 0.9806], ["O", "4e", 0, 0.218, 0.25], ["O", "8f", 0.0757, 0.0911, 0.5627], ["O", "8f", 0.1822, 0.0737, 0.3152], ["H", "8f", 0.0573, 0.2673, 0.2741], ["H", "8f", 0.0567, 0.1702, 0.5439], ["H", "8f", 0.1489, 0.0936, 0.6241], ["H", "8f", 0.1861, 0.117, 0.2259], ["H", "8f", 0.2226, 0.1152, 0.4157], ["Cl", "8f", 0.0576, 0.3668, 0.5935], ["Cl", "8f", 0.1416, 0.1739, 0.9634], ["Cl", "8f", 0.1909, 0.3592, 0.3004]], "relaxed_in": "r²SCAN+rVV10", "starting_structure": "a calculated one from the Materials Project"}, "ground_state": {"method": "r²SCAN+rVV10", "program": "our DFT code", "energy_above_hull_meV_per_atom": 2, "magnetic_order": "none"}, "notes_on_the_results": {"notes": ["Charges from +1 to −1 were calculated, in a supercell of 96 atoms whose images lie 10.6 Å apart. There, at one mean-value k-point, away from Γ, VASP relaxed twelve defect structures with PBEsol, and then, with r²SCAN+rVV10, the best at each charge that the defect held. A relaxation stops, often at its first step in the second functional, once it is predicted to gain under 4 meV more in the first or 8 meV in the second, and that gain is counted. One that runs out of steps may have up to 50 meV left. The size correction (after Kumagai and Oba) uses a static permittivity of 9.8 to 15.2 by axis. Of three sites it is on the one that is lowest at a charge of −1, by 0.13 and 0.52 eV in PBEsol. Its other charges were started only there, and on another site its levels may differ.", "VASP then ran HSE06 on three of the defect's structures and on the perfect cell, with the atoms held. Those are the states that were stable in r²SCAN or might become so, and the hybrid hasn't tested any other charge. The valence-band top is the perfect cell's highest level, moved by r²SCAN's step from its k-point to the true top, and the gap of 4.8 eV is HSE06's by our DFT code. These values leave out spin–orbit coupling, which narrows the ground state's gap by 0.09 eV.", "As the Fermi level rises through the gap, the defect's charge goes from +1 to −1. (+1/−1) lies 1.56 eV above the valence-band top and 3.26 eV below the conduction-band bottom. It takes more than one electron at once (negative U), and there the charge 0 lies 0.32 eV higher.", "Counting from the valence-band top, the study from r²SCAN+rVV10's energies, in the same gap, has (+1/−1) at 1.47 eV.", "At a charge of −1, it has 2 H at 1.77 to 3.22 Å, 2 Sn at 2.11 Å and 1 Sr at 2.96 Å, where Cl had 3 H at 2.25 to 3.23 Å, 2 Sn at 2.65 to 3.24 Å and 1 Sr at 3.03 Å (of which 1 H is now 3.27 Å away), and lies 0.3 Å off the site, and 2 Sn atoms have moved 0.7 to 0.9 Å towards the defect's site. At a charge of +1, it has 2 H at 1.85 to 3.10 Å, 2 Sn at 1.97 to 2.24 Å and 1 Sr at 2.83 Å, where Cl had 3 H at 2.25 to 3.23 Å, 2 Sn at 2.65 to 3.24 Å and 1 Sr at 3.03 Å (of which 1 H is now 3.23 Å away), and lies 0.6 Å off the site, and one Sn atom has moved 1.2 Å towards the defect's site.", "HSE06 often makes so wide a gap too narrow, by a few tenths of an eV or, in the widest, by over 2 eV, so levels may lie further from one edge or both than is given, and one just inside the true gap may be missed."], "on_the_method": {"known_error": "This sort of defect wasn't checked systematically, but donors' levels deeper than 0.1 eV were 0.3 eV from measured ones on average, and anion vacancies' 0.5 eV."}}, "run_times": {"this_property": ["Our DFT code, r²SCAN single point, 2 runs (48 atoms): 11 s (18 k-points) and 36 s (75 k-points) on 16 vCPUs.", "Our DFT code, r²SCAN single point with band energies, 3 runs (48 atoms, 18 k-points): from 26 s (bands at 45 k-points) to 37 s (bands at 75 k-points) on 16 vCPUs (AMD EPYC), summing to 93 s.", "Our DFT code, HSE06 single point with band energies (48 atoms, 12 k-points, bands at 4 k-points): 3.1 min on 32 vCPUs (AMD EPYC).", "Our DFT code, r²SCAN single point with band energies (48 atoms, 36 k-points, bands at 4 k-points): 13 s on 16 vCPUs (AMD EPYC).", "Our DFT code, r²SCAN DFPT Γ-point phonons, permittivity and Born charges with their ground state (48 atoms, 18 k-points, further k-points of its own for the field's response): 2.3 min on 16 vCPUs (AMD EPYC).", "pydefect, finite-size charge corrections, 16 runs: 2 to 3 s each on 4 vCPUs, summing to 36 s.", "Its runs, timed or not, include those on the perfect crystal, and the semilocal search for the defect's structures."]}}